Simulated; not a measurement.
{"formula": "CsCaPSe4", "space_group": "P2_1/m", "property": "relaxed structure and formation energy", "method": {"name": "r²SCAN+rVV10", "program": "dft"}, "notes": ["A learned potential took the relaxation's first steps, and DFT finished it. No distortion of lower symmetry was looked for, except any that an order of spins or orbitals brings, so the crystal may be unstable against one.", "The hull is built from a list of measured and predicted phases of these elements, in the same method. Most of those were relaxed by a learned potential and then loosely by DFT, which in a few left the potential's cell as it was.", "A label such as Se1 counts that element's sites, in the structure's order.", "The formation energy is relative to bcc Cs, fcc Ca, black P (measured enthalpies usually start from red P or else from white P, which lies higher) and trigonal Se.", "Our list of phases has no other structure of this formula, so none was compared.", "The gap in r²SCAN+rVV10 is typically 20 to 30% too narrow, by our tests."], "values": {"formation_energy_eV_per_atom": -1.169, "energy_above_hull_meV_per_atom": 2, "cohesive_energy_eV_per_atom": 3.65, "band_gap_eV": 1.98, "gap_is_direct": false, "least_direct_gap_eV": 2.07, "density_g_per_cm3": 4.07, "volume_Å3_per_atom": 30.28, "magnetic_order": "none", "dimensions_of_bonding": 3, "is_polar": false, "nearest_neighbours_Å": {"P–Se": 2.2, "Ca–Se": 2.95, "Cs–Se": 3.53}, "neighbours": {"Cs": "9 Se at 3.53 to 4.21 Å [2 more Se at 4.85 Å]", "Ca": "8 Se (6 at 2.95 to 3.05 and 2 at 3.67 Å) [1 more Se at 3.98 Å]", "P": "4 Se (2 at 2.20 and 2 at 2.21 Å)", "Se1": "1 P at 2.20 Å, 1 Ca at 2.98 Å and 4 Cs (2 at 3.69, 1 at 3.80 and 1 at 4.21 Å)", "Se2": "1 P at 2.20 Å, 3 Ca (1 at 2.95 and 2 at 3.67 Å) and 1 Cs at 3.53 Å", "Se3": "1 P at 2.21 Å, 2 Ca at 3.04 and 3.05 Å and 2 Cs at 3.70 and 3.71 Å"}, "shortest_distances_of_other_pairs_Å": {"Ca–P": 3.46, "Cs–P": 4.0}, "lowest_mixture_of_other_formulas": [{"formula": "Cs2CaP2Se6", "space_group": "P2_1/c", "share_of_atoms": 0.786, "formation_energy_eV_per_atom": -1.066, "structure_is_by_analogy": true}, {"formula": "CaSe", "space_group": "Fm-3m", "share_of_atoms": 0.143, "formation_energy_eV_per_atom": -2.337, "structure_is_from": "the Materials Project"}, {"formula": "Se", "share_of_atoms": 0.071}], "energy_above_that_mixture_meV_per_atom": 2}, "structure": {"cell": {"a": 6.654, "b": 7.042, "c": 9.592, "beta": 109.4}, "sites": [["Cs", "2e", 0.2327, 0.25, 0.4323], ["Ca", "2e", 0.2657, 0.25, 0.9536], ["P", "2e", 0.6957, 0.25, 0.8262], ["Se", "2e", 0.8872, 0.25, 0.6786], ["Se", "2e", 0.8974, 0.25, 0.06], ["Se", "4f", 0.4829, -0.0002, 0.7874]], "relaxed_in": "r²SCAN+rVV10", "before_relaxation": {"source": "a calculated one from the Alexandria database", "space_group": "P2_1/m", "cell": {"a": 6.82, "b": 7.147, "c": 9.828, "beta": 108.5}, "sites": [["Cs", "2e", 0.2425, 0.25, 0.4335], ["Ca", "2e", 0.2641, 0.25, 0.9539], ["P", "2e", 0.7004, 0.25, 0.8318], ["Se", "2e", 0.893, 0.25, 0.6871], ["Se", "2e", 0.8977, 0.25, 0.0596], ["Se", "4f", 0.4899, 0.0022, 0.7937]]}}, "notes_on_the_results": {"notes": ["Through its 8 Se, Ca shares edges with 4 Ca and 4 P, and corners with 2 Ca. Through its 4 Se, P shares edges with 4 Ca. That count leaves out Cs.", "No moments survive from a start with parallel spins.", "The band gap is indirect, from a point near k = (0.19, 0, −0.06) to the zone-boundary point k = (0.5, 0, 0). The least direct gap lies at the zone-boundary point k = (0.5, 0, 0). Here k is in the reciprocal axes of the conventional cell."], "on_the_method": {"known_error": "On compounds with a large volume per atom in our tests, it missed measured formation enthalpies by 0.06 eV per atom and volumes by 1.7% on average. Its competing phases and elements may have used any of our builds. Put on one zero, their energies agreed within 0.13 meV per atom in nine of ten, but about one magnetic run in fifty ended in another state."}}, "run_times": {"relaxation_and_ground_state": ["The learned potential PET-MAD, first guess at the structure, which DFT may not use (14 atoms): 11 s on 4 vCPUs (AMD EPYC).", "r²SCAN+rVV10 single point (14 atoms, 24 k-points, spin-polarised): 33 s on 4 vCPUs (Intel Xeon).", "r²SCAN+rVV10 single point (14 atoms, 96 k-points): 10 s on 16 vCPUs (Intel Xeon).", "r²SCAN+rVV10 relaxation (14 atoms, 24 k-points, 6 steps): 11 s on 16 vCPUs (Intel Xeon).", "r²SCAN+rVV10 single point with band energies (14 atoms, 24 k-points, bands at 72 k-points): 18 s on 16 vCPUs (Intel Xeon).", "r²SCAN+rVV10 single point with band energies, 2 runs (14 atoms, 24 k-points): 10 s (bands at 10 k-points) and 25 s (bands at 15 k-points) on 4 vCPUs.", "Together these used 16 vCPU-minutes."]}}